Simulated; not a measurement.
{"formula": "SrCa2Al9", "space_group": "R-3m", "property": "relaxed structure and formation energy", "method": {"name": "r²SCAN", "program": "dft", "known_error": "On alloys and other crystals with few anions or none in our tests, it missed measured formation enthalpies by 0.05 eV per atom and volumes by 1.5% on average. Its competing phases and elements may have used any of our builds. Put on one zero, their energies agreed within 0.13 meV per atom in nine of ten, but about one magnetic run in fifty ended in another state."}, "notes": ["A learned potential took the relaxation's first steps, and DFT finished it. No distortion of lower symmetry was looked for, except any that an order of spins or orbitals brings, so the crystal may be unstable against one.", "The hull is built from a list of measured and predicted phases of these elements, in the same method. Most of those were relaxed by a learned potential and then loosely by DFT, which in a few left the potential's cell as it was.", "The states at the Fermi level are averaged over about 0.1 eV.", "A label such as Al1 counts that element's sites, in the structure's order.", "The formation energy is relative to fcc Sr (ferromagnetic in r²SCAN, unlike the real metal; the moments lower that metal by about 8 meV per Sr atom), fcc Ca and fcc Al.", "Our list of phases has no other structure of this formula, so none was compared."], "values": {"formation_energy_eV_per_atom": -0.268, "energy_above_hull_meV_per_atom": 22, "cohesive_energy_eV_per_atom": 3.46, "band_gap_eV": 0.0, "states_at_fermi_level_per_eV_per_atom": 0.43, "unenhanced_sommerfeld_coefficient_mJ_per_K2_per_mol_of_atoms": 1.01, "density_g_per_cm3": 2.73, "volume_Å3_per_atom": 20.8, "magnetic_order": "none", "dimensions_of_bonding": 3, "is_polar": false, "nearest_neighbours_Å": {"Al–Al": 2.72, "Ca–Al": 3.26, "Sr–Al": 3.29}, "neighbours": {"Sr": "18 Al (6 at 3.29 and 12 at 3.60 Å) and 2 Ca at 3.79 Å", "Ca": "12 Al (6 at 3.26, 3 at 3.30 and 3 at 3.35 Å), 3 Ca at 3.54 Å and 1 Sr at 3.79 Å", "Al1": "6 Al at 2.80 Å and 6 Ca at 3.35 Å [icosahedron]", "Al2": "9 Al (3 at 2.72, 3 at 2.78 and 3 at 3.29 Å) and 3 Sr at 3.29 Å", "Al3": "7 Al at 2.72 to 2.91 Å, 3 Ca (2 at 3.26 and 1 at 3.30 Å) and 2 Sr at 3.60 Å [icosahedron]"}, "lowest_mixture_of_other_formulas": [{"formula": "CaAl2", "space_group": "Fd-3m", "share_of_atoms": 0.5, "formation_energy_eV_per_atom": -0.363, "structure_is_from": "the Materials Project"}, {"formula": "SrAl4", "space_group": "I4/mmm", "share_of_atoms": 0.417, "formation_energy_eV_per_atom": -0.26, "structure_is_from": "the Materials Project"}, {"formula": "Al", "share_of_atoms": 0.083}], "energy_above_that_mixture_meV_per_atom": 22}, "structure": {"cell": {"a": 5.699, "c": 26.63}, "sites": [["Sr", "3a", 0, 0, 0], ["Ca", "6c", 0, 0, 0.1424], ["Al", "3b", 0, 0, 0.5], ["Al", "6c", 0, 0, 0.3355], ["Al", "18h", 0.1634, 0.8366, 0.2506]], "relaxed_in": "r²SCAN", "before_relaxation": {"source": "a calculated one from the Alexandria database", "space_group": "R-3m", "cell": {"a": 5.708, "c": 26.915}, "sites": [["Sr", "3a", 0, 0, 0], ["Ca", "6c", 0, 0, 0.1424], ["Al", "3b", 0, 0, 0.5], ["Al", "6c", 0, 0, 0.3355], ["Al", "18h", 0.1635, 0.8365, 0.2503]]}}, "notes_on_the_results": {"notes": ["The relaxed crystal is itself among the listed phases, one from Alexandria.", "No moments survive from a start with parallel spins."]}, "run_times": {"relaxation_and_ground_state": ["The learned potential PET-MAD, first guess at the structure, which DFT may not use (12 atoms): 12 s on 4 vCPUs (AMD EPYC).", "r²SCAN single point, 4 runs (12 atoms): from 7 s (32 k-points, spin-polarised) to 15 s (196 k-points, spin-polarised, light settings) on 4 vCPUs (AMD EPYC), summing to 43 s.", "r²SCAN relaxation (12 atoms, 196 k-points, 4 steps): 7 s on 16 vCPUs (AMD EPYC).", "r²SCAN single point with band energies (12 atoms, 196 k-points, bands at 98 k-points): 9 s on 16 vCPUs (AMD EPYC).", "Together these used 7.9 vCPU-minutes."]}}